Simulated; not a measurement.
{"formula": "LaGdO3", "space_group": "Pnma", "property": "electric field gradients and quadrupole couplings", "method": {"name": "r²SCAN", "program": "dft", "known_error": "In our tests on 74 crystals, none a known magnet or with a U, 83 quadrupole couplings lay typically 10% from the measured ones, but small ones can be far off, and in four salts with nearly degenerate d orbitals Fe's Mössbauer splittings were mostly 1.6 to 3 times too large."}, "notes": ["The gradients are for atoms at rest. Vzz is the tensor's principal value of largest size. A coupling is the size of eQVzz/h, for the isotope's tabulated quadrupole moment Q (Stone, IAEA, INDC(NDS)-0833, 2021). A site's number counts its element's sites in the structure's order.", "Spin–orbit coupling is left out, which can move the gradients at and beside Gd. In our tests it moved some heavy elements' by next to nothing, and Bi's in Bi₂Se₃ by over half.", "The gradient at Gd is less sure than the known error says: in our tests on three metals, Gd's was 0.4 to 1.6 times the measured one.", "The gradients are those of the magnetic state, whose order, uneven filling of the orbitals or slight distortion can give a site a gradient or an asymmetry that the structure's symmetry forbids. Where it makes a site's atoms differ, the largest is given. An NQR line leaves out the hyperfine field of that order, which would split it.", "The remaining notes are on the crystal's structure and ground state.", "The gap in r²SCAN is typically 20 to 30% too narrow, by our tests.", "r²SCAN can choose the wrong magnetic order, or give one to a crystal that really has none."], "caution": "The crystal's structure or ground state is in some doubt; see the notes after the results.", "structure": {"cell": {"a": 6.15, "b": 8.642, "c": 5.939}, "sites": [["La", "4c", 0.049, 0.25, 0.4841], ["Gd", "4a", 0, 0, 0], ["O", "4c", 0.434, 0.25, 0.6365], ["O", "8d", 0.191, 0.5725, 0.689]], "relaxed_in": "r²SCAN", "starting_structure": "a guess, made by putting other elements into another crystal's structure, and relaxing or resizing it with learned potentials"}, "values": {"sites": {"La": {"Vzz_1e21_V_per_m2": -17.3, "asymmetry": 0.61, "Vzz_axis": "at 40° to its shortest bond (to O)", "isotope": "139La", "quadrupole_coupling_size_MHz": 86.0, "highest_NQR_line_MHz": 17.7}, "Gd": {"Vzz_1e21_V_per_m2": 9.09, "asymmetry": 0.63, "isotope": "155Gd", "quadrupole_coupling_size_MHz": 279, "highest_NQR_line_MHz": 148}, "O1": {"Vzz_1e21_V_per_m2": 0.51, "asymmetry": 0.29, "isotope": "17O", "quadrupole_coupling_size_MHz": 0.313, "highest_NQR_line_MHz": 0.092}, "O2": {"Vzz_1e21_V_per_m2": 2.71, "asymmetry": 0.28, "isotope": "17O", "quadrupole_coupling_size_MHz": 1.68, "highest_NQR_line_MHz": 0.496}}}, "ground_state": {"method": "r²SCAN", "program": "dft", "energy_above_hull_meV_per_atom": 36, "magnetic_order": "antiferromagnetic", "kind_of_order_is_decided_in_this_method": false}, "notes_on_the_results": {"notes": ["The remaining notes are on the crystal's structure and ground state.", "Another structure of this formula, one built by analogy with a form of GdErO₃, in space group C2, lies 19 meV per atom below the crystal.", "The magnetic order is undecided, since the lowest states are too close to rank with confidence.", "The gap depends on the order: in r²SCAN and on the same k-points, another state, with a net moment of 3.5 μB per formula unit, has a gap that is 0.27 eV narrower."]}, "run_times": {"this_property": ["r²SCAN single point with electric field gradients (20 atoms, 144 k-points, spin-polarised): 53 s on 16 vCPUs (AMD EPYC)."]}}